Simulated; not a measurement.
{"formula": "RbK2InI4", "space_group": "P2/m", "property": "relaxed structure and formation energy", "method": {"name": "r²SCAN+rVV10", "program": "our DFT code"}, "notes": ["A learned potential took the relaxation's first steps, and DFT finished it. No distortion of lower symmetry was looked for, except any that an order of spins or orbitals brings, so the crystal may be unstable against one.", "The values with spin–orbit coupling rest on a further run, with no atom moved. All the others leave it out. In our tests on six compounds, our DFT code and VASP differed by 0.01 eV per atom on average in the coupling's effect on the formation energy.", "The hull is built from a list of measured and predicted phases of these elements, in the same method. Most of those were relaxed by a learned potential and then loosely by DFT, which in a few left the potential's cell as it was.", "A label such as K1 counts that element's sites, in the structure's order.", "The formation energy is relative to bcc Rb, bcc K, fcc In and solid I₂.", "Our list of phases has no other structure of this formula, so none was compared.", "The gap of a halide in r²SCAN+rVV10 is typically 25 to 35% too narrow, by our tests."], "values": {"formation_energy_eV_per_atom": -1.381, "energy_above_hull_meV_per_atom": 24, "cohesive_energy_eV_per_atom": 2.77, "band_gap_eV": 3.22, "gap_is_direct": false, "least_direct_gap_eV": 3.27, "density_g_per_cm3": 3.71, "volume_Å3_per_atom": 44.02, "magnetic_order": "none", "formation_energy_with_spin_orbit_eV_per_atom": -1.366, "band_gap_with_spin_orbit_eV": 3.13, "least_direct_gap_with_spin_orbit_eV": 3.18, "dimensions_of_bonding": 3, "is_polar": false, "nearest_neighbours_Å": {"K–I": 3.47, "In–I": 3.52, "Rb–I": 3.59}, "neighbours": {"Rb": "6 I at 3.59 Å [RbI₆ octahedron]", "K1": "6 I at 3.54 Å [KI₆ octahedron]", "K2": "6 I at 3.47 Å [KI₆ octahedron]", "In": "6 I at 3.52 Å [InI₆ octahedron]", "I1": "3 K (1 at 3.47 and 2 at 3.54 Å), 2 In at 3.52 Å and 1 Rb at 3.59 Å", "I2": "3 K (2 at 3.47 and 1 at 3.54 Å), 1 In at 3.52 Å and 2 Rb at 3.59 Å"}, "lowest_mixture_of_other_formulas": [{"formula": "KI", "space_group": "Fm-3m", "share_of_atoms": 0.5, "formation_energy_eV_per_atom": -1.693, "structure_is_from": "the Materials Project"}, {"formula": "InI", "space_group": "Cmcm", "share_of_atoms": 0.25, "formation_energy_eV_per_atom": -0.522, "structure_is_from": "the Materials Project"}, {"formula": "RbI", "space_group": "Fm-3m", "share_of_atoms": 0.25, "formation_energy_eV_per_atom": -1.71, "structure_is_from": "the Materials Project"}], "energy_above_that_mixture_meV_per_atom": 24}, "structure": {"cell": {"a": 8.626, "b": 4.984, "c": 8.682, "beta": 109.35}, "sites": [["Rb", "1a", 0, 0, 0], ["K", "1f", 0, 0.5, 0.5], ["K", "1g", 0.5, 0, 0.5], ["In", "1e", 0.5, 0.5, 0], ["I", "2m", 0.2552, 0, 0.7468], ["I", "2n", 0.2591, 0.5, 0.2576]], "relaxed_in": "r²SCAN+rVV10", "before_relaxation": {"source": "a calculated one from the Alexandria database", "space_group": "P2/m", "cell": {"a": 8.83, "b": 5.1, "c": 8.85, "beta": 109.42}, "sites": [["Rb", "1a", 0, 0, 0], ["K", "1f", 0, 0.5, 0.5], ["K", "1g", 0.5, 0, 0.5], ["In", "1e", 0.5, 0.5, 0], ["I", "2m", 0.2561, 0, 0.7484], ["I", "2n", 0.259, 0.5, 0.2559]]}}, "notes_on_the_results": {"notes": ["Through its 6 I, In shares edges with 2 In. That count leaves out Rb and K.", "No moments survive from a start with parallel spins.", "The band gap is indirect, from the zone-boundary point k = (0, 0, 0.5) to the zone-boundary point k = (0.5, 0, 0). The least direct gap lies at the zone-boundary point k = (0, 0, 0.5). Here k is in the reciprocal axes of the conventional cell."], "on_the_method": {"known_error": "On compounds with a large volume per atom in our tests, it missed measured formation enthalpies by 0.06 eV per atom and volumes by 1.7% on average. Its competing phases and elements may have used any of our builds. Put on one zero, their energies agreed within 0.13 meV per atom in nine of ten, but about one magnetic run in fifty ended in another state."}}, "run_times": {"relaxation_and_ground_state": ["The learned potential PET-MAD, first guess at the structure, which DFT may not use (8 atoms): 12 s on 4 vCPUs (Intel Xeon).", "Our DFT code, r²SCAN+rVV10 single point, 2 runs (8 atoms): 9 s (16 k-points) and 15 s (32 k-points, spin-polarised) on 4 vCPUs (Intel Xeon).", "Our DFT code, r²SCAN+rVV10 relaxation, 2 runs (8 atoms): 6 s (32 k-points, 5 steps) and 12 s (120 k-points, 2 steps) on 16 vCPUs (Intel Xeon).", "Our DFT code, r²SCAN+rVV10 single point with band energies, 2 runs (8 atoms, 32 k-points): 7 s (bands at 48 k-points) and 12 s (bands at 70 k-points) on 16 vCPUs (Intel Xeon).", "Our DFT code, r²SCAN+rVV10 single point with band energies (8 atoms, 32 k-points, bands at 10 k-points): 12 s on 4 vCPUs (Intel Xeon).", "Our DFT code, r²SCAN+rVV10+SOC single point with band energies (8 atoms, 16 k-points, bands at 13 k-points): 14 s on 16 vCPUs (Intel Xeon).", "Together these used 17 vCPU-minutes."]}}